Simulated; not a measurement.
{"formula": "InSiSe3", "space_group": "P-31m", "property": "point defect", "of": {"defect": "Cl on Se's site"}, "method": {"name": "HSE06 supercell at one k-point, with the atoms held where r²SCAN+rVV10 left them after a search in PBEsol, and corrected for its size", "program": "VASP 6.6.1, with our DFT code for the band gap and the permittivities, and pydefect 0.10.1 for the correction", "known_error": "Twenty donors' levels were 0.13 eV from measured ones on average, but the eight deeper than 0.1 eV were 0.3 off and the worst 1.2."}, "notes": ["Charges from +1 to −1 were calculated, in a supercell of 60 atoms whose images lie 11.3 Å apart. There, at one mean-value k-point, away from Γ, VASP relaxed nine defect structures with PBEsol, and then, with r²SCAN+rVV10, the best at each charge that the defect held. A relaxation stops, often at its first step in the second functional, once it is predicted to gain under 4 meV more in the first or 8 meV in the second, and that gain is counted. One that runs out of steps may have up to 50 meV left. The size correction (after Kumagai and Oba) uses a static permittivity of 6.4 to 16.7 by axis.", "Only the nearest neighbours are listed, so longer bonds may be left out.", "A shallow level's depth isn't the hybrid's own, since the model takes its mass and permittivity from the study in r²SCAN.", "The remaining notes are on the crystal's structure and ground state.", "The gap in r²SCAN+rVV10 is typically 20 to 30% too narrow, by our tests."], "values": {"host_band_gap_eV": 1.64, "stable_charges": [1, 0], "further_charges_may_be_stable": true, "transition_levels": [{"charges": "+1/0", "above_valence_band_eV": 1.62, "below_conduction_band_eV": 0.01, "kind": "shallow donor"}]}, "structure": {"cell": {"a": 6.519, "c": 6.788}, "sites": [["In", "2c", "1/3", "2/3", 0], ["Si", "2e", 0, 0, 0.1677], ["Se", "6k", 0.3362, 0, 0.2608]], "relaxed_in": "r²SCAN+rVV10", "starting_structure": "a calculated one, made by putting other elements into a structure from the Materials Project or the Crystallography Open Database and relaxing it with the learned potential PET-OMat"}, "ground_state": {"method": "r²SCAN+rVV10", "program": "our DFT code", "energy_above_hull_meV_per_atom": 0, "magnetic_order": "none"}, "notes_on_the_results": {"notes": ["VASP then ran HSE06 on four of the defect's structures and on the perfect cell, with the atoms held. Those are the states that were stable in r²SCAN or might become so, and the hybrid hasn't tested any other charge. The valence-band top is the perfect cell's highest level, moved by r²SCAN's step from its k-point to the true top, and the gap of 1.6 eV is HSE06's by our DFT code.", "As the Fermi level rises through the gap, the defect's charge goes from +1 to 0. (+1/0) is shallow: no deeper state of its electron was found, and a hydrogen-like model with a calculated band mass of 0.16 free-electron masses binds it by roughly 0.015 eV. No negative state was found to be stable in the gap (but no starting structure put a second electron into the first one's distortion).", "Counting from the valence-band top, the study from r²SCAN+rVV10's energies, in the same gap, has (+1/0) at 1.52 eV. That study's energy at a charge of 0 isn't plain r²SCAN's, whose self-interaction tends to spread a carrier. The trapped electron's energy is taken from its orbital, as calculated in the same structure without that carrier. Not all of that study's levels are settled.", "At a charge of +1, it has 1 Si at 2.11 Å, where Se had 1 Si at 2.28 Å, and lies 0.3 Å off the site."]}, "run_times": {"this_property": ["Our DFT code, r²SCAN single point, 2 runs (10 atoms): 7 s (4×4×4 k-mesh) and 15 s (192 k-points) on 4 vCPUs (Intel Xeon).", "Our DFT code, r²SCAN single point with band energies, 4 runs (10 atoms): from 7 s (4×4×4 k-mesh, bands at 15 k-points) to 13 s (4×4×4 k-mesh, bands at 55 k-points) on 4 vCPUs, summing to 40 s.", "Our DFT code, HSE06 single point with band energies (10 atoms, 4×4×4 k-mesh, bands at 3 k-points): 64 s on 16 vCPUs (AMD EPYC).", "Our DFT code, r²SCAN DFPT Γ-point phonons, permittivity and Born charges with their ground state (10 atoms, 4×4×4 k-mesh, 6×6×6 k-mesh for the density and further k-points of its own for the field's response): 80 s on 16 vCPUs (AMD EPYC).", "pydefect, finite-size charge corrections, 22 runs: 2 to 5 s each on 4 vCPUs, summing to 77 s.", "Its runs, timed or not, include those on the perfect crystal, and the semilocal search for the defect's structures."]}}